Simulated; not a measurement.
{"formula": "Bi2Si2O7", "space_group": "C2/m", "property": "point defect", "of": {"defect": "interstitial Si"}, "method": {"name": "r²SCAN supercell at one k-point, searched from several starting structures in PBEsol, corrected for its size, and set against HSE06's band edges", "program": "VASP 6.6.1, with our DFT code for the band edges and the permittivity, and pydefect 0.10.1 for the correction"}, "notes": ["Charges from +4 to 0 were calculated, in a supercell of 88 atoms whose images lie 10.8 Å apart. There, at one mean-value k-point, away from Γ, VASP relaxed 19 defect structures with PBEsol, and then, with r²SCAN, the best at each charge that the defect held. A relaxation stops, often at its first step in the second functional, once it is predicted to gain under 4 meV more in the first or 8 meV in the second, and that gain is counted. One that runs out of steps may have up to 50 meV left. The size correction (after Kumagai and Oba) uses a static permittivity of 11 to 26 by axis.", "The band edges are HSE06's, by our DFT code, 3.5 eV apart. Aligned by the mean electrostatic potential, HSE06's valence-band top lies 0.52 eV below r²SCAN's, and its conduction-band bottom 0.23 eV above r²SCAN's, whose gap is 2.73 eV with the supercell's settings. These values leave out spin–orbit coupling, which narrows the ground state's gap by 0.46 eV. Unless it is said below, a deep level stays put while those edges move, so its depth changes by that edge's shift.", "Only its likeliest places were calculated, so a lower one may have been missed. Only the nearest neighbours are listed, so longer bonds may be left out.", "The remaining notes are on the crystal's structure and ground state.", "With spin–orbit coupling a gap in r²SCAN is usually too narrow, so it needn't be nearer the real one than the gap without."], "caution": "Some of these results are doubtful; see the notes after them.", "structure": {"cell": {"a": 7.093, "b": 9.271, "c": 4.714, "beta": 99.98}, "sites": [["Bi", "4g", 0, 0.306, 0], ["Si", "4i", 0.2185, 0, 0.4285], ["O", "2c", 0, 0, 0.5], ["O", "4i", 0.3692, 0, 0.7355], ["O", "8j", 0.2503, 0.1455, 0.251]], "relaxed_in": "r²SCAN", "starting_structure": "a calculated one, made by putting other elements into a structure from the Materials Project or the Crystallography Open Database and relaxing it with the learned potential PET-OMat"}, "values": {"stable_charges": null, "transition_levels": null, "formation_energy_with_fermi_level_at_valence_band_top_eV": null, "formation_energy_with_fermi_level_in_mid_gap_eV": null}, "ground_state": {"method": "r²SCAN", "program": "our DFT code", "energy_above_hull_meV_per_atom": 53, "magnetic_order": "none"}, "notes_on_the_results": {"notes": ["The defect's levels aren't settled, since at a charge of +3 and +2 the whole cell rearranged. Started from the same rearrangement, the perfect supercell gains nothing that matters in PBEsol, so the rearrangement is the defect's own, and reaches too far for this cell.", "The study goes on without counting those runs of the defect, so none of the numbers below is settled. As the Fermi level rises through the gap, the defect's charge goes from +4 to +3, then 0. (+4/+3) lies 1.66 eV above the valence-band top and 1.83 eV below the conduction-band bottom: its electron traps itself on a single Bi (one with 6 O neighbours). That comes from the closed shell's own orbital, counted from the band edge, which avoids the self-interaction that spreads such a carrier. This level moves with that edge, so HSE06's shift is no part of its depth. (+3/0) isn't settled: at a charge of +2, a state that holds its electron may be missing. The charge of 0 may not be stable at all, since the state at a charge of +2 may lie lower.", "At a charge of +4, it has 6 O at 1.75 to 1.90 Å, and 2 O atoms have moved 1.1 Å towards it. At a charge of 0, it has 2 O at 1.70 to 1.75 Å, and one Bi atom has moved 0.9 Å away from it. At a charge of +3 the defect has the trapped electron. 55% of its orbital is on one Bi, with 12% on another Bi nearby. The first Bi's 6 bonds to O, of 2.23 to 2.61 Å, lengthen by between 0.00 and 0.69 Å. The Bi moves 0.47 Å relative to those neighbours. A bond breaks between one O and one Si, which part from 1.90 to 2.79 Å.", "Formation energy, not settled: 3.21 eV with the Fermi level in mid-gap (−3.67 eV at the valence-band top and 5.71 eV at the conduction-band bottom), under the conditions of growth that favour the defect most, with a chemical potential, counted from the element at 0 K, of −4.33 eV for Si, in equilibrium with elemental Bi, solid SiO₂ from the Materials Project and solid Bi₄Si₃O₁₂ from the Materials Project. Under the conditions that favour it least, it costs 2.54 eV more. Where the energy is below zero, the defect would form until it had moved the Fermi level. These energies put the crystal 53 meV per atom above its competing phases of other formulas, so it is taken as level with them, which narrows the chemical potentials' range or fixes them.", "At a charge of +3 the defect can capture a hole from the valence-band top, which frees 1.66 eV. Its luminescence isn't settled, since its levels aren't, so these numbers are only for information. The atoms then move, by 12.0 amu^½ Å in mass-weighted distance, and give 1.36 eV to phonons, so the emission peaks at 0.30 eV. Of that relaxation, 0.47 eV is the correction for the cell's size, mostly for the ions' polarisation beyond it. The motion and its forces are only those within the cell. By the forces that set off that motion, the phonons' mean energy is 43 meV, and so the Huang–Rhys factor is 31. That makes the band 0.57 eV wide at half its height in the cold, and 0.69 eV at 300 K. The two states' parabolas cross 0.02 eV up, which is the classical barrier to capture without light. Any error in HSE06's gap passes into these energies.", "At a charge of +4, +2 and 0 at least one starting structure didn't settle, or rearranged the whole cell, and is left out. No run was made at a negative charge, since the search stops where PBEsol shows no level of the defect's own for more electrons, so such a state isn't ruled out.", "These further numbers aren't settled. States at a charge of +3 and +2 aren't counted, since the whole cell rearranged. If they are counted, then by r²SCAN's own states, at +4, +3, +2, +1 and 0, without the trapped one, (+4/+3) lies 1.49 eV below the conduction-band bottom, (+3/0) lies 1.02 eV below the conduction-band bottom, the metastable (+3/+2) lies 0.71 eV below the conduction-band bottom and the uncounted state at a charge of +2 misses being stable by 0.31 eV.", "The remaining notes are on the crystal's structure and ground state.", "Without spin–orbit coupling, a wide gap in r²SCAN of an oxide of Bi is typically within about 10% of the measured edge of absorption."], "on_the_method": {"known_error": "This sort of defect wasn't checked systematically, but donors' levels deeper than 0.1 eV were 0.4 eV from measured ones on average, and anion vacancies' 0.6 eV; formation energies were 0.5 eV off for Schottky and Frenkel pairs, nearly all in halides, and a like calculation of neutral oxygen vacancies was 0.8 eV off."}}, "run_times": {"this_property": ["Our DFT code, r²SCAN single point (11 atoms, 75 k-points): 6 s on 4 vCPUs (Intel Xeon 6975P-C).", "Our DFT code, HSE06 single point with band energies (11 atoms, 75 k-points, bands at 2 k-points): 27 s on 16 vCPUs (AMD EPYC).", "Our DFT code, r²SCAN single point with band energies (11 atoms, 128 k-points, bands at 4 k-points): 7 s on 4 vCPUs (Intel Xeon 6975P-C).", "Our DFT code, r²SCAN DFPT Γ-point phonons, permittivity and Born charges with their ground state (11 atoms, 96 k-points, further k-points of its own for the field's response): 25 s on 16 vCPUs (AMD EPYC).", "pydefect, finite-size charge corrections, 27 runs: 2 to 8 s each on 4 vCPUs, summing to 71 s.", "Its runs, timed or not, include those on the perfect crystal, and any on an element, but not those behind its hull of competing phases."]}}